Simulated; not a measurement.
{"formula": "MnInCrO4", "space_group": "Imma", "property": "refractive index and optical absorption", "method": {"name": "r²SCAN+U by independent particles, moved to HSE06's gap, without excitons, local fields, phonons or spin–orbit coupling", "program": "dft", "known_error": "We have no test on magnets, and in our tests on 54 other crystals with direct gaps over 1.2 eV, it missed the refractive index measured below the gap by 3% on average."}, "notes": ["In a magnet one shift for all transitions is crude, and those within an ion's own shell, which colour many such crystals, are missing. Its magnetic order, with its orbitals, has less symmetry than the given structure, and so adds to any difference between polarisations. Domains, or warmth, would average that part out.", "Spin–orbit coupling, which is left out, may change the gap and this spectrum.", "The onsets share the error of HSE06's gap. In our tests on 44 magnetic insulators of 3d metals, HSE06 missed the measured gap, mostly an edge of absorption, by 0.7 eV on average, and was usually too wide.", "The remaining notes are on the crystal's structure and ground state.", "In our tests on oxides, the gap in r²SCAN with a U missed measured ones by 0.5 eV on average, and was about as often too wide as too narrow.", "r²SCAN+U can choose the wrong magnetic order, or give one to a crystal that really has none."], "caution": "Some of these results are doubtful; see the notes after them.", "structure": {"cell": {"a": 6.075, "b": 6.29, "c": 8.777}, "sites": [["Mn", "4e", 0, 0.25, 0.6263], ["In", "4a", 0, 0, 0], ["Cr", "4c", 0.25, 0.25, 0.25], ["O", "8h", 0, 0.0344, 0.247], ["O", "8i", 0.2393, 0.25, 0.021]], "relaxed_in": "r²SCAN+U (U = 1.7 eV on Mn and 1 eV on Cr)", "starting_structure": "a calculated one from the Alexandria database"}, "values": {"refractive_index_at_long_wavelengths": 2.03, "electronic_permittivity": 4.12, "refractive_index_at_589_nm": 2.09, "refractive_index_at_589_nm_by_polarisation": {"along a": 2.09, "along b": 2.08, "along c": 2.08}, "birefringence_at_long_wavelengths": 0.011, "birefringence_at_589_nm": 0.015, "abbe_number": 25, "onset_of_direct_absorption_at_1_per_μm_eV": 3.69, "onset_above_band_gap_eV": 0.27, "onset_of_direct_absorption_at_10_per_μm_eV": 4.27, "direct_absorption_at_589_nm_per_μm": 0, "efficiency_of_an_ideal_solar_cell_0.5_μm_thick_by_direct_absorption_percent": 0.7}, "ground_state": {"method": "r²SCAN+U", "program": "dft", "energy_above_hull_meV_per_atom": 36, "magnetic_order": "antiferromagnetic"}, "notes_on_the_results": {"notes": ["Every transition is moved up by 0.94 eV, which makes the least direct gap 3.44 eV, as in HSE06. That is also its band gap, to within 0.02 eV.", "The transition across r²SCAN+U's least direct gap is forbidden or nearly so: its Kane energy 2|p|²/m is under 0.01 eV. The first transition at that point whose mean Kane energy is 1 eV or more lies 1.55 eV higher.", "Some polarisation reaches 1 per μm at 3.56 eV, and at 3.89 eV all of them do, a spread of 0.33 eV. By axis, it is first reached at 3.56 eV along a, 3.87 eV along b and 3.66 eV along c.", "Up to 10 eV, the mean ε₂, smoothed, has peaks of 1.5 at 4.4 eV and 5.1 at 7.3 eV.", "The order of its spins splits polarisations that the given structure makes alike, so the spread of the onsets is unsure, and the birefringence may owe something to that order."]}, "run_times": {"this_property": ["HSE06 single point with band energies (28 atoms, 24 k-points, bands at 4 k-points, spin-polarised): 1.9 min on 16 vCPUs (AMD EPYC).", "r²SCAN+U single point with independent-particle optics, 2 runs (28 atoms, 108 k-points, spin-polarised): 58 s (1 k-point for the optics, 79 empty bands) and 36 min (116 empty bands) on 16 vCPUs (AMD EPYC).", "Together these used 10 vCPU-hours."]}}